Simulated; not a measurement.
{"formula": "Sr2LaNpO6", "space_group": "P2_1/c", "property": "magnetic ground state among collinear orders", "method": {"name": "r²SCAN", "program": "dft", "known_error": "On compounds of Ce, Yb and the actinides in our tests, it told rightly whether a magnet has a net moment or is an antiferromagnet in 29 of 41, and gave moments to 30 of 43 that have no magnetic order."}, "notes": ["The moments are spins alone, and a site's is that within a sphere whose radius is about 0.4 of its atom's shortest bond.", "A label such as O2 counts that element's sites, in the structure's order.", "The values with spin–orbit coupling rest on a further run, with no atom moved and the spins started along c. All the others leave it out. A small change in an actinide's spin doesn't show that the coupling matters little.", "A partly filled 5f shell has several states in r²SCAN, and a calculation can end in one that is up to 0.1 eV per atom above the lowest, with another gap and another ranking of the magnetic orders.", "The moments on neptunium are the spins alone, without the orbital moment, which opposes the spin and is usually as large or larger. The real moments on neptunium, and their order, may be quite different, or they may vanish.", "r²SCAN puts the filled 5f levels of neptunium too high and the empty ones too low, so the real gap may be much wider than r²SCAN's, as it was by 1.5 to 2 eV in our tests of three dioxides.", "With spin–orbit coupling a gap in r²SCAN is usually too narrow, so it needn't be nearer the real one than the gap without."], "caution": "Some of these results are doubtful; see the notes after them.", "values": {"magnetic_order": "antiferromagnetic", "kind_of_order_is_decided_in_this_method": false, "net_moment_μB_per_formula_unit": 0.0, "site_moments_μB": {"Np": [1.82, -1.82], "O2": [0.04, -0.04], "O3": [0.03, -0.03]}, "with_spin_orbit": {"sizes_of_spin_moments_μB": {"Np": 1.68}}, "without_it_on_the_same_k_points": {"sizes_of_spin_moments_μB": {"Np": 1.82}}, "list_of_orders": [{"order": "the ground state's order (spins opposed in all of the Np–Np pairs at 6.04 Å, all at 6.11 Å, none at 6.13 Å and none at 6.22 Å)", "energy_meV_per_magnetic_atom": -0.4}, {"order": "spins opposed in none of the Np–Np pairs at 6.04 Å, half at 6.11 Å, half at 6.13 Å and all at 6.22 Å", "energy_meV_per_magnetic_atom": -0.3}, {"order": "spins opposed in all of the Np–Np pairs at 6.04 Å, none at 6.11 Å, all at 6.13 Å and none at 6.22 Å", "energy_meV_per_magnetic_atom": -0.3}, {"order": "spins opposed in all of the Np–Np pairs at 6.04 Å, half at 6.11 Å, half at 6.13 Å and none at 6.22 Å", "energy_meV_per_magnetic_atom": -0.2}, {"order": "parallel spins", "energy_meV_per_magnetic_atom": 0}]}, "structure": {"cell": {"a": 6.038, "b": 6.221, "c": 10.522, "beta": 124.76}, "sites": [["Sr", "4e", 0.2587, 0.0488, 0.7467], ["La", "2a", 0, 0, 0], ["Np", "2d", 0.5, 0, 0.5], ["O", "4e", 0.1504, 0.0545, 0.2654], ["O", "4e", 0.2634, 0.6811, 0.0518], ["O", "4e", 0.3846, 0.2153, 0.0682]], "relaxed_in": "r²SCAN", "starting_structure": "a calculated one from the Alexandria database"}, "ground_state": {"method": "r²SCAN", "program": "dft", "energy_above_hull_meV_per_atom": 20}, "notes_on_the_results": {"notes": ["By their coarse meshes of k-points, the list's energies can be several meV off.", "The lowest orders that were compared lie within 1 meV per magnetic atom of each other, so in this method the crystal would order only below about 10 K, if at all, unless other pairs of spins couple more strongly.", "The magnetic order is undecided, since the lowest states are too close to rank with confidence. One of them has a net moment of 2.0 μB per formula unit, and the values are for another. Spins are opposed in all of the Np–Np pairs at 6.04 Å and in all at 6.11 Å. The spins form alternating (1 0 −2) layers, 4.9 Å apart. With its spins parallel, the net moment is 2.00 μB per formula unit, which counts the spin outside the spheres too.", "This is the lowest state found from nine collinear starts. The list's distances and energies, per Np, are from rougher runs with fewer k-points, on the structure relaxed from parallel spins. With the full k-points, and relaxed only where that promised a gain, this state lies 0.4 meV per Np below parallel spins. Relaxing this order promised next to no gain, so its structure is the one to which the parallel start relaxed. The gap depends on the order: in r²SCAN and on the same k-points, another state, with a net moment of 2.0 μB per formula unit, has a gap that is 0.10 eV narrower. The list leaves out further states, from −0.2 up.", "The ground state's band edges weren't searched for again with spin–orbit coupling, so its gap with that may be too wide."]}}